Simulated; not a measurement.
{"formula": "Y6Ge2As3Te", "space_group": "C2/m", "property": "plasma frequency and Fermi velocity", "method": {"name": "r²SCAN+rVV10", "program": "The DFT code and BoltzTraP2 26.3.1", "known_error": "In our tests on 28 metals, its plasma frequencies missed the measured ones by 13% in the median and were mostly too high, most of all in the magnets Fe and FeSn, at 1.7 and 2.6 times the measured."}, "notes": ["BoltzTraP2 interpolated the bands from 4521 irreducible k-points. The sums over the Fermi surface are at 300 K, without spin–orbit coupling. The plasma frequency is Drude's, unscreened. All electrons are taken to have one mean free path λ, which isn't calculated. Correlations that make electrons heavier are left out."], "structure": {"cell": {"a": 18.191, "b": 4.094, "c": 8.441, "beta": 103.71}, "sites": [["Y", "4i", 0.1674, 0, 0.0871], ["Y", "4i", 0.1733, 0, 0.5865], ["Y", "4i", 0.4982, 0, 0.2311], ["Ge", "4i", 0.3333, 0, 0.1665], ["As", "2a", 0, 0, 0], ["As", "4i", 0.3367, 0, 0.6657], ["Te", "2c", 0, 0, 0.5]], "relaxed_in": "r²SCAN+rVV10", "starting_structure": "a calculated one from the Alexandria database"}, "values": {"plasma_frequency_eV": 2.53, "rms_fermi_velocity_1e5_m_per_s": 4.57, "resistivity_times_mean_free_path_1e-16_ohm_m2": 38.2, "lowest_plasma_frequency_eV": 2.05, "highest_plasma_frequency_eV": 3.2, "resistivity_times_mean_free_path_along_best_axis_1e-16_ohm_m2": 23.5, "resistivity_times_mean_free_path_along_worst_axis_1e-16_ohm_m2": 60.4}, "ground_state": {"method": "r²SCAN+rVV10", "program": "dft", "energy_above_hull_meV_per_atom": 62, "magnetic_order": "none"}, "notes_on_the_results": {"notes": ["The plasma frequency is 3.20 eV along b, 2.17 at 26° from the normal to the ab plane and 2.05 at 4° from [10−1], with a root mean square of 2.53. On their own k-mesh, these sums have 0.30 states per eV and atom at the Fermi level.", "The resistivity times λ is 23.5 × 10⁻¹⁶ Ω m² along b, 51.4 at 2° from the normal to the ab plane and 60.4 at 2° from a, with a harmonic mean of 38.2."]}, "run_times": {"this_property": ["r²SCAN+rVV10 single point with band energies, 11 runs (12 atoms, 160 k-points): from 12 s (bands at 85 k-points) to 78 s (bands at 1,507 k-points) on 16 vCPUs, summing to 5.8 min.", "BoltzTraP2, band interpolation and Boltzmann transport, 4 runs (12 atoms, 6 bands): from 3 s (85 irreducible k-points) to 12 s (1,453 irreducible k-points) on 4 vCPUs (AMD EPYC), summing to 24 s.", "BoltzTraP2, band interpolation and Boltzmann transport (12 atoms, 6 bands, 4,521 irreducible k-points): 2.8 min on 32 vCPUs (AMD EPYC).", "Together these used 3.1 vCPU-hours."]}}